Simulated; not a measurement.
{"formula": "Y3Co2Si3", "space_group": "Cmcm", "property": "altermagnetism and spin splitting", "method": {"name": "r²SCAN", "program": "dft", "known_error": "Its classing of a given order agreed with a second analysis for all 137 antiferromagnets in our tests, so it is as sure as the calculated order and structure."}, "notes": ["The remaining notes are on the crystal's structure and ground state.", "r²SCAN puts the magnetic metals Cr, Fe and Co too low in energy beside many of their compounds, so one that has been made can seem unstable, most of all where that element is among its competing phases.", "r²SCAN can give a metal moments that are too large, or that the real one lacks, and can choose the wrong order."], "caution": "The crystal's structure or ground state is in some doubt; see the notes after the results.", "structure": {"cell": {"a": 4.12, "b": 10.338, "c": 13.718}, "sites": [["Y", "4c", 0, 0.1331, 0.25], ["Y", "8f", 0, 0.4164, 0.1109], ["Co", "8f", 0, 0.2886, 0.5829], ["Si", "4c", 0, 0.8273, 0.25], ["Si", "8f", 0, 0.1218, 0.0396]], "relaxed_in": "r²SCAN", "starting_structure": "a calculated one from the Materials Project"}, "values": {"is_altermagnet": false, "largest_spin_moment_within_a_sphere_μB": 1.16, "best_other_order_less_best_altermagnet_meV_per_magnetic_atom": -38}, "ground_state": {"method": "r²SCAN", "program": "dft", "energy_above_hull_meV_per_atom": 22, "magnetic_order": "antiferromagnetic", "kind_of_order_is_decided_in_this_method": false}, "notes_on_the_results": {"notes": ["In the calculated order, spins are parallel out to 4.58 Å, and opposed in all of the Co–Co pairs at 4.93 Å and in all at 5.56 Å. The real crystal's pattern can be another.", "It isn't an altermagnet, since a translation takes one spin's atoms to the other's, which makes the two spins' bands the same at every k-point. Of the orders that were searched, the best altermagnet lies 38 meV per Co higher. That compares the best order of each sort on the structure and k-points of the search's rougher runs, and so leaves out what each gains by relaxing.", "The remaining notes are on the crystal's structure and ground state.", "The magnetic order is undecided, since the lowest states are too close to rank with confidence."]}}